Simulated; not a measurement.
{"material": "amorphous SiO₂/largely crystalline HfO₂ with an oxide layer of Y, at 3.6×10¹⁴ cations/cm²", "family": "thinner and thicker dipole layers between amorphous silica and largely crystalline hafnia", "design": {"dopant": "Y", "codopant": null, "share": 50, "cations": 4}, "added_cations_1e14_per_cm2": {"Y": 3.63}, "method": "Learned potentials made this structure. NEP89 quenched the two films, and PET-MAD relaxed them, and then, with every mass set to 25 u, melted the middle of the stack at 5000 K, held it at 3200 K for 4.5 ps, cooled it to 1400 K in 9 ps and then to 100 K, and relaxed it. r²SCAN at 500 eV (PAW, Γ point, dipole correction) then relaxed it for up to 12 steps, towards 0.12 eV/Å. Atoms tagged 0 stayed where the potentials put them, and those tagged 2 moved as one body. The undoped stacks' and crystalline oxides' values were calculated beforehand in the DFT code, with the same PAW files. A threshold shift is the vacuum step of a blank, which is the same stack with a layer of HfO₂, less this stack's. The blank's layer has as many cations as this one. What HSE06 adds to the blank is taken from a blank with eight. No cell was tested for whether bonds still join the silica to the hafnia.", "check_against_measurements": "At this dose the method failed its check. With La, Al and Y, mean shifts from the blank were 0.165 V off, where predicting no shift gives 0.166, though the three came out in the measured order. From the stack with no layer, which wasn't the check's zero, they were 0.05 V off. The measured values were interpolated or scaled from other doses, and the other elements and quantities are unchecked at this one. Measured with Y alone, in other stacks: −0.14 V for 0.1 nm of its oxide, and −0.22 V for 0.7 nm (Zheng et al., IEEE Transactions on Electron Devices, 2022).", "limits": "There is no silicon channel, gate metal or fixed charge, and the layer was put at the interface by hand. The potentials have no explicit long-range electrostatics. PET-MAD's energies favour large dipoles more than r²SCAN's do, so it probably exaggerates differences between layers. The slab's free faces can set its gap. The melt's height is fixed by an assumed volume for each oxide, which the added thickness mostly repeats.", "note": "This is one small glass. Its step scatters from glass to glass by 0.6 to 1.2 V, depending on the layer, so only the mean of many is a prediction. A state's shares are as the DFT code divides it among the atoms, and another division would give other shares.", "zero_of_the_shifts": "The blank only adds HfO₂ to HfO₂, which should shift nothing, yet its vacuum step lies 0.21 ± 0.05 V from that of the stack with no layer, for an unknown cause. So the zero of these shifts is unsure by about that much, and those from the blank were mostly more negative than the measured ones. This layer's mean shift is negative from the blank and positive from the stack with no layer, so the calculation doesn't show which way it moves a threshold.", "threshold_shift_of_all_cells_V": {"mean": -0.165, "standard_error": 0.071, "cells": 128, "mean_from_the_stack_with_no_layer": 0.048}, "r2SCAN": {"vacuum_step_hafnia_less_silica_eV": -0.985, "slab_gap_eV": 4.056, "highest_filled_state_shares": {"O": 0.96, "Si": 0.0, "Hf": 0.04, "Y": 0.0}, "lowest_empty_state_shares": {"O": 0.48, "Si": 0.03, "Hf": 0.33, "Y": 0.16}, "threshold_shift_V": -0.389, "largest_force_left_eV_per_angstrom": 0.095, "dopants": {"Y": {"effective_coordination_number": 5.53, "oxygen_bond_angstrom": 2.298, "share_of_its_oxygens_on_Si": 0.35, "share_of_its_oxygens_on_Hf": 0.8}}, "Si_O_Si_bridges": 43, "oxygens_on_one_Si": 10, "O_O_bonds": 0}, "structure_from_the_learned_potentials": {"cell_angstrom": [10.5, 10.5, 28.0], "elements": "O O O O Si O Si O O O O O Si O O Si Si Si O Si Si O O O Si O Si O O Si O O O Si O O O O O Si Si O O Si O O O O O Si Si O O O O O O Si Si O Si O O O Si Si O O Si O O Si O Hf Hf O O O O O O O O O O O O Hf O O Hf Hf O O O Hf Hf O O Hf O Hf Hf O Hf Hf Hf Hf O O Hf O Hf O O O O O O O O O O Hf O O O O Hf Hf Hf Hf O O O O Hf O Hf O O Hf O O O O O Y O Y O O Y Y", "tags": "0100111100100001010001101111000100100000111011001000101111110001101011012121122222111221122212221112111211211122221211112111212221121222222121111111111111", "positions_angstrom": [[7.958, 3.794, 7.781], [6.344, 8.832, 10.166], [5.118, 6.359, 5.481], [9.864, 5.05, 6.23], [3.588, 9.949, 10.519], [0.735, 3.257, 9.898], [3.621, 5.356, 10.263], [6.845, 9.95, 12.845], [9.252, 0.925, 7.932], [0.346, 1.408, 5.799], [4.869, 3.133, 12.073], [6.62, 9.999, 7.795], [1.799, 3.466, 8.743], [5.679, 4.941, 7.57], [5.818, 0.955, 5.622], [6.503, 5.088, 15.387], [1.825, 1.175, 6.477], [6.121, 9.032, 11.789], [1.164, 7.209, 6.688], [4.845, 2.131, 6.172], [5.746, 4.946, 5.937], [6.424, 3.368, 9.845], [6.999, 2.154, 12.247], [1.703, 10.051, 6.482], [0.138, 3.299, 11.381], [4.681, 9.953, 11.766], [6.603, 6.288, 11.066], [5.226, 5.882, 10.211], [5.318, 7.782, 7.81], [0.31, 5.913, 7.262], [3.46, 8.271, 6.136], [3.23, 5.235, 11.822], [8.858, 8.914, 8.961], [5.643, 9.071, 8.744], [2.756, 8.619, 10.929], [2.117, 8.838, 8.561], [7.311, 4.863, 5.472], [4.976, 3.59, 5.42], [1.847, 2.175, 7.765], [2.095, 8.552, 6.962], [9.319, 7.45, 9.536], [0.759, 9.924, 12.313], [8.221, 0.458, 10.486], [9.296, 1.217, 6.303], [5.244, 5.2, 14.387], [3.25, 3.978, 9.408], [4.357, 10.012, 9.062], [9.771, 6.56, 8.287], [8.034, 6.728, 10.306], [6.4, 3.652, 8.254], [5.002, 7.804, 6.21], [8.697, 2.614, 5.726], [0.282, 7.647, 10.308], [8.28, 0.032, 5.753], [0.203, 0.288, 9.954], [9.063, 0.997, 13.161], [2.645, 6.464, 9.575], [9.247, 10.5, 9.273], [8.418, 1.457, 11.745], [10.052, 7.844, 14.425], [6.719, 10.214, 6.157], [3.318, 1.574, 5.899], [5.481, 2.404, 7.682], [9.105, 2.802, 11.18], [1.101, 0.597, 11.285], [8.514, 4.124, 6.284], [2.64, 0.718, 10.741], [6.064, 8.851, 5.533], [6.302, 3.466, 11.442], [6.181, 7.437, 12.159], [1.253, 4.799, 7.994], [1.849, 7.832, 9.848], [6.323, 2.396, 20.756], [9.07, 7.344, 16.173], [7.788, 2.394, 22.148], [0.586, 7.689, 19.018], [7.748, 3.857, 18.38], [1.07, 5.896, 20.759], [1.071, 9.401, 20.756], [1.073, 2.399, 20.766], [9.046, 9.409, 20.558], [3.834, 7.65, 22.515], [5.619, 0.747, 18.566], [3.645, 9.324, 17.051], [10.002, 3.18, 14.937], [6.64, 4.142, 22.578], [3.798, 9.41, 20.559], [8.479, 2.04, 14.977], [1.322, 0.271, 15.005], [3.833, 4.148, 22.525], [5.21, 7.644, 21.049], [7.793, 5.893, 22.147], [7.822, 6.041, 15.207], [1.396, 7.649, 22.568], [9.049, 2.397, 20.566], [5.204, 0.646, 21.048], [2.476, 2.37, 18.628], [0.806, 2.513, 17.467], [5.804, 0.743, 15.637], [10.454, 0.649, 21.05], [2.11, 0.408, 18.713], [10.43, 9.839, 14.098], [1.868, 9.099, 17.998], [6.646, 7.644, 22.574], [0.902, 5.892, 18.251], [3.758, 4.254, 13.47], [7.793, 9.398, 22.145], [8.958, 10.236, 17.408], [9.849, 0.722, 18.912], [9.033, 0.118, 15.416], [2.543, 5.896, 22.145], [6.32, 9.396, 20.759], [2.541, 2.398, 22.153], [9.08, 4.148, 22.522], [8.519, 6.775, 17.994], [1.389, 0.646, 22.577], [2.466, 4.556, 18.561], [0.041, 5.996, 16.423], [10.475, 9.022, 16.954], [3.639, 2.331, 14.143], [9.08, 0.646, 22.523], [2.602, 7.017, 17.71], [10.352, 4.329, 19.027], [7.138, 5.708, 18.737], [6.637, 0.646, 22.574], [0.902, 2.018, 12.079], [3.831, 0.649, 22.521], [1.392, 4.15, 22.58], [10.458, 7.649, 21.046], [9.441, 2.658, 18.443], [5.497, 9.947, 17.12], [10.457, 4.146, 21.054], [2.084, 4.477, 14.564], [9.047, 5.899, 20.562], [9.085, 7.65, 22.515], [3.8, 5.894, 20.562], [2.542, 9.401, 22.143], [3.798, 2.401, 20.567], [5.205, 4.143, 21.053], [6.957, 3.469, 15.345], [6.322, 5.892, 20.763], [4.082, 5.828, 18.333], [5.232, 4.239, 18.997], [5.463, 7.184, 18.886], [5.877, 5.381, 16.91], [7.408, 9.047, 17.049], [0.183, 4.644, 12.205], [5.248, 1.069, 13.444], [6.941, 4.898, 11.878], [0.146, 5.267, 14.213], [3.638, 2.456, 17.092], [8.235, 1.73, 17.039], [5.929, 2.669, 17.437], [1.845, 2.31, 15.436]]}, "structure_after_r2SCAN": {"cell_angstrom": [10.5, 10.5, 28.0], "elements": "O O O O Si O Si O O O O O Si O O Si Si Si O Si Si O O O Si O Si O O Si O O O Si O O O O O Si Si O O Si O O O O O Si Si O O O O O O Si Si O Si O O O Si Si O O Si O O Si O Hf Hf O O O O O O O O O O O O Hf O O Hf Hf O O O Hf Hf O O Hf O Hf Hf O Hf Hf Hf Hf O O Hf O Hf O O O O O O O O O O Hf O O O O Hf Hf Hf Hf O O O O Hf O Hf O O Hf O O O O O Y O Y O O Y Y", "tags": "0100111100100001010001101111000100100000111011001000101111110001101011012121122222111221122212221112111211211122221211112111212221121222222121111111111111", "positions_angstrom": [[7.958, 3.794, 7.781], [6.335, 8.811, 10.162], [5.118, 6.359, 5.481], [9.864, 5.05, 6.23], [3.565, 9.93, 10.503], [0.748, 3.208, 9.883], [3.617, 5.362, 10.2], [6.828, 9.961, 12.817], [9.252, 0.925, 7.932], [0.346, 1.408, 5.799], [4.85, 3.122, 12.021], [6.62, 9.999, 7.795], [1.799, 3.466, 8.743], [5.679, 4.941, 7.57], [5.818, 0.955, 5.622], [6.341, 4.956, 15.189], [1.825, 1.175, 6.477], [6.102, 9.028, 11.779], [1.164, 7.209, 6.688], [4.845, 2.131, 6.172], [5.746, 4.946, 5.937], [6.432, 3.362, 9.841], [7.022, 2.179, 12.27], [1.703, 10.051, 6.482], [0.109, 3.274, 11.342], [4.656, 9.935, 11.748], [6.596, 6.289, 11.062], [5.222, 5.877, 10.203], [5.318, 7.782, 7.81], [0.31, 5.913, 7.262], [3.46, 8.271, 6.136], [3.146, 5.235, 11.73], [8.858, 8.914, 8.961], [5.643, 9.071, 8.744], [2.774, 8.576, 10.915], [2.117, 8.838, 8.561], [7.311, 4.863, 5.472], [4.976, 3.59, 5.42], [1.847, 2.175, 7.765], [2.095, 8.552, 6.962], [9.318, 7.448, 9.537], [0.833, 9.887, 12.336], [8.087, 0.481, 10.384], [9.296, 1.217, 6.303], [5.076, 5.148, 14.212], [3.263, 3.974, 9.361], [4.357, 10.012, 9.062], [9.771, 6.56, 8.287], [8.035, 6.732, 10.31], [6.4, 3.652, 8.254], [5.002, 7.804, 6.21], [8.697, 2.614, 5.726], [0.29, 7.642, 10.296], [8.28, 0.032, 5.753], [0.111, 0.285, 10.028], [9.094, 0.902, 12.996], [2.664, 6.473, 9.487], [9.197, 10.503, 9.266], [8.38, 1.432, 11.657], [9.896, 7.717, 14.254], [6.719, 10.214, 6.157], [3.318, 1.574, 5.899], [5.481, 2.404, 7.682], [9.093, 2.761, 11.09], [1.077, 0.582, 11.312], [8.514, 4.124, 6.284], [2.596, 0.686, 10.707], [6.064, 8.851, 5.533], [6.293, 3.469, 11.439], [6.168, 7.434, 12.155], [1.253, 4.799, 7.994], [1.854, 7.814, 9.831], [6.142, 2.275, 20.52], [8.798, 7.267, 15.98], [7.607, 2.273, 21.913], [0.398, 7.596, 18.778], [7.564, 3.721, 18.163], [0.889, 5.776, 20.524], [0.89, 9.28, 20.52], [0.892, 2.279, 20.53], [8.865, 9.289, 20.323], [3.653, 7.529, 22.279], [5.488, 0.553, 18.382], [3.489, 9.179, 16.832], [9.844, 3.12, 14.77], [6.46, 4.021, 22.342], [3.616, 9.29, 20.324], [8.35, 1.966, 14.749], [1.234, 0.12, 15.03], [3.652, 4.027, 22.29], [5.029, 7.524, 20.814], [7.612, 5.772, 21.912], [7.658, 5.897, 14.984], [1.215, 7.528, 22.332], [8.868, 2.276, 20.331], [5.023, 0.526, 20.812], [2.296, 2.254, 18.422], [0.639, 2.406, 17.266], [5.609, 0.611, 15.536], [10.274, 0.529, 20.815], [1.954, 0.283, 18.485], [10.364, 9.714, 14.053], [1.684, 8.997, 17.737], [6.465, 7.524, 22.338], [0.725, 5.79, 18.052], [3.588, 4.193, 13.353], [7.612, 9.277, 21.909], [8.781, 10.139, 17.186], [9.692, 0.607, 18.674], [8.909, 0.058, 15.217], [2.362, 5.776, 21.909], [6.139, 9.275, 20.524], [2.36, 2.277, 21.918], [8.899, 4.028, 22.286], [8.316, 6.645, 17.784], [1.208, 0.526, 22.342], [2.289, 4.436, 18.35], [-0.17, 5.935, 16.266], [10.274, 8.925, 16.701], [3.465, 2.258, 13.969], [8.899, 0.525, 22.288], [2.43, 6.905, 17.501], [10.167, 4.22, 18.794], [6.954, 5.566, 18.527], [6.456, 0.526, 22.338], [0.893, 2.023, 12.087], [3.65, 0.529, 22.286], [1.211, 4.03, 22.344], [10.277, 7.528, 20.811], [9.266, 2.55, 18.217], [5.337, 9.748, 16.95], [10.276, 4.025, 20.818], [1.947, 4.435, 14.475], [8.866, 5.778, 20.327], [8.904, 7.53, 22.28], [3.619, 5.773, 20.326], [2.361, 9.28, 21.908], [3.617, 2.281, 20.332], [5.024, 4.022, 20.818], [6.751, 3.329, 15.118], [6.14, 5.772, 20.527], [3.899, 5.7, 18.104], [5.056, 4.111, 18.768], [5.28, 7.072, 18.647], [5.731, 5.26, 16.702], [7.286, 8.869, 16.734], [0.117, 4.65, 12.1], [5.15, 1.076, 13.396], [6.941, 4.898, 11.866], [0.009, 5.269, 14.118], [3.477, 2.343, 16.907], [8.066, 1.625, 16.808], [5.76, 2.492, 17.249], [1.671, 2.23, 15.256]]}, "run_times": ["melt and quench of 2 cells with the learned potential PET-MAD, 64 runs (154 atoms): 2,004 to 4,438 s each on 4 vCPUs (AMD EPYC, Intel Xeon).", "r²SCAN relaxation, 128 runs (154 atoms): 98 to 738 s each on 16 vCPUs (AMD EPYC, Intel Xeon).", "HSE06 single point, 4 runs (154 atoms): 364 to 607 s each on 16 vCPUs (AMD EPYC)."]}